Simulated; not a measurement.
{"formula": "MgPd6As", "space_group": "P4/mmm", "property": "electric field gradients and quadrupole couplings", "method": {"name": "r²SCAN", "program": "dft", "known_error": "In our tests on 74 crystals, 83 quadrupole couplings of various elements lay typically 10% from the measured ones, and within 25% four times in five, though small ones can be far off."}, "notes": ["The gradients are for atoms at rest. Vzz is the tensor's principal value of largest size. A coupling is the size of eQVzz/h, for the isotope's tabulated quadrupole moment Q (Stone, IAEA, INDC(NDS)-0833, 2021). A site's number counts its element's sites in the structure's order."], "caution": "Some of these results are doubtful; see the notes after them.", "structure": {"cell": {"a": 3.909, "c": 7.904}, "sites": [["Mg", "1a", 0, 0, 0], ["Pd", "1c", 0.5, 0.5, 0], ["Pd", "1d", 0.5, 0.5, 0.5], ["Pd", "4i", 0, 0.5, 0.2538], ["As", "1b", 0, 0, 0.5]], "relaxed_in": "r²SCAN", "starting_structure": "a calculated one from the Alexandria database"}, "values": {"sites": {"Mg": {"Vzz_1e21_V_per_m2": 0.22, "asymmetry": 0.0, "isotope": "25Mg", "quadrupole_coupling_size_MHz": 1.08, "highest_NQR_line_MHz": 0.324}, "Pd1": {"Vzz_1e21_V_per_m2": null}, "Pd2": {"Vzz_1e21_V_per_m2": null}, "Pd3": {"Vzz_1e21_V_per_m2": null}, "As": {"Vzz_1e21_V_per_m2": 0.8, "asymmetry": 0.0, "Vzz_axis": "along c", "isotope": "75As", "quadrupole_coupling_size_MHz": 6.02, "highest_NQR_line_MHz": 3.01}}}, "ground_state": {"method": "r²SCAN", "program": "dft", "energy_above_hull_meV_per_atom": 111, "magnetic_order": "none"}, "notes_on_the_results": {"notes": ["In 10²¹ V/m², Vzz comes out as −3.64 (asymmetry 0.00) at Pd1, −7.62 (asymmetry 0.00) at Pd2 and −5.59 (asymmetry 0.25) at Pd3. That isn't given as a value, since it's what is left of large parts that cancel, on which our codes have disagreed.", "At As, a coarser mesh of k-points changes the gradient by 9%.", "By Löwdin's projections, As's p orbital along the axis of Vzz holds 1.09 electrons, and the two across it 1.09 each on average. These counts move charge from anions to cations, so they compare only between sites with like neighbours, and to about 0.03 electron. In our tests an imbalance of under 0.2 electron followed the gradient poorly.", "At Mg, a coarser mesh of k-points may change the gradient by up to a quarter, or by 0.04 × 10²¹ V/m² where it is small."]}, "run_times": {"this_property": ["r²SCAN single point with electric field gradients (8 atoms, 3,150 k-points): 14 s on 16 vCPUs (AMD EPYC).", "r²SCAN single point with electric field gradients (8 atoms, 1,536 k-points): 21 s on 4 vCPUs (AMD EPYC).", "r²SCAN single point (8 atoms, 810 k-points): 28 s on 4 vCPUs (Intel Xeon).", "Together these used 7.0 vCPU-minutes."]}}